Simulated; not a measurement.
{"formula": "Ba2CaInTe5", "space_group": "Cmc2_1", "property": "electric field gradients and quadrupole couplings", "method": {"name": "r²SCAN+rVV10", "program": "dft", "known_error": "In our tests on 74 crystals, 83 quadrupole couplings of various elements lay typically 10% from the measured ones, and within 25% four times in five, though small ones can be far off."}, "notes": ["The gradients are for atoms at rest. Vzz is the tensor's principal value of largest size. A coupling is the size of eQVzz/h, for the isotope's tabulated quadrupole moment Q (Stone, IAEA, INDC(NDS)-0833, 2021). A site's number counts its element's sites in the structure's order.", "Spin–orbit coupling is left out, which can move the gradients at and beside In and Te. In our tests it moved some heavy elements' by next to nothing, and Bi's in Bi₂Se₃ by over half."], "caution": "Some of these results are doubtful; see the notes after them.", "structure": {"cell": {"a": 4.595, "b": 20.158, "c": 14.097}, "sites": [["Ba", "4a", 0, 0.1199, 0], ["Ba", "4a", 0, 0.1278, 0.3659], ["Ca", "4a", 0, 0.2098, 0.6698], ["In", "4a", 0, 0.4389, 0.2513], ["Te", "4a", 0, 0.0483, 0.634], ["Te", "4a", 0, 0.2978, 0.0196], ["Te", "4a", 0, 0.3072, 0.3268], ["Te", "4a", 0, 0.3628, 0.68], ["Te", "4a", 0, 0.4969, 0.9228]], "relaxed_in": "r²SCAN+rVV10", "starting_structure": "a calculated one from the Alexandria database"}, "values": {"sites": {"Ba1": {"Vzz_1e21_V_per_m2": 2.42, "asymmetry": 0.61, "isotope": "137Ba", "quadrupole_coupling_size_MHz": 13.8, "highest_NQR_line_MHz": 7.33}, "Ba2": {"Vzz_1e21_V_per_m2": -4.17, "asymmetry": 0.93, "isotope": "137Ba", "quadrupole_coupling_size_MHz": 23.8, "highest_NQR_line_MHz": 13.5}, "Ca": {"Vzz_1e21_V_per_m2": 0.68, "asymmetry": 0.04, "isotope": "43Ca", "quadrupole_coupling_size_MHz": 0.673, "highest_NQR_line_MHz": 0.144}, "In": {"Vzz_1e21_V_per_m2": -6.19, "asymmetry": 0.74, "Vzz_axis": "towards a neighbouring Te", "isotope": "115In", "quadrupole_coupling_size_MHz": 116, "highest_NQR_line_MHz": 18.4}, "Te1": {"Vzz_1e21_V_per_m2": -26.3, "asymmetry": 0.91}, "Te2": {"Vzz_1e21_V_per_m2": 25.1, "asymmetry": 0.13}, "Te3": {"Vzz_1e21_V_per_m2": 27.3, "asymmetry": 0.01}, "Te4": {"Vzz_1e21_V_per_m2": 6.88, "asymmetry": 0.78}, "Te5": {"Vzz_1e21_V_per_m2": 39.6, "asymmetry": 0.01}}}, "ground_state": {"method": "r²SCAN+rVV10", "program": "dft", "energy_above_hull_meV_per_atom": 84, "magnetic_order": "none"}, "notes_on_the_results": {"notes": ["By Löwdin's projections, In's p orbital along the axis of Vzz holds 0.62 electrons, and the two across it 0.59 each on average. These counts move charge from anions to cations, so they compare only between sites with like neighbours, and to about 0.03 electron. In our tests an imbalance of under 0.2 electron followed the gradient poorly.", "At Ba1, Ba2, Ca, Te1, Te2, Te3, Te4 and Te5, a coarser mesh of k-points may change the gradient by up to a quarter, or by 0.04 × 10²¹ V/m² where it is small.", "Where the asymmetry is near 1, Vzz's sign and axis say little."]}, "run_times": {"this_property": ["r²SCAN+rVV10 single point with electric field gradients, 2 runs (18 atoms): 40 s (144 k-points) and 1.9 min (432 k-points) on 16 vCPUs (Intel Xeon).", "r²SCAN+rVV10 single point (18 atoms, 144 k-points): 73 s on 16 vCPUs (Intel Xeon).", "Together these used 60 vCPU-minutes."]}}